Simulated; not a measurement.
{"formula": "SrRhBi", "space_group": "Pnma", "property": "orbital make-up of the electronic states", "method": {"name": "r²SCAN+rVV10, with Löwdin's projections of the states", "program": "our DFT code", "known_error": "In our tests on 61 crystals, our DFT code and VASP agreed within 0.05 eV on a centre and 1 point on a share nine times in ten, but another choice of orbitals often changes a share by 10 to 60% of itself, and typically moves a centre by 0.1 eV, or by 0.3 for an early metal's d and 0.7 for a metal's p."}, "notes": ["Our DFT code projects the states on free atoms' orbitals, made orthogonal by Löwdin's method, and our own script averages over energy, so counts and shares are approximate.", "A shell's centre is the mean energy of the middle 80% of its filled states, over all its element's atoms, and its marks are the means around their 10% and 90% points. Its count includes its share of the bonds, so a formally empty shell has one too.", "Energies are from the Fermi level, and states are counted down to −12 eV, or −17 for Bi 6s and Bi 6p. A shell may have gaps between its marks, so its centre is a mean and needn't be a level. Weight in a distant band can pull a mark far out, and the centre too.", "Densities of states are of both spins, and are converged to about 5%, except beside narrow peaks and in dips. Those at the Fermi level are averaged over about 0.1 eV, so beside a steep edge they take in its tail.", "The rest of the states lies in shells that aren't named, such as most elements' outer s, or in no orbital, as between the atoms. Most metals' empty p shells aren't projected on, so their neighbours' counts and shares take in part of that weight.", "The empty d shell of Sr is projected on for the shares, and not for the counts.", "The d shell of Sr is wide enough to take in part of the neighbours' states, so its weight at the Fermi level can be too high.", "These states are calculated without spin–orbit coupling, which would split Bi 6p."], "values": {"filled_shells": {"Rh 4d": {"electrons_per_atom": 8.7, "centre_eV": -1.84, "lower_mark_eV": -3.4, "upper_mark_eV": -0.7}, "Bi 6s": {"electrons_per_atom": 1.7, "centre_eV": -11.18, "lower_mark_eV": -11.6, "upper_mark_eV": -8.7}, "Bi 6p": {"electrons_per_atom": 3.8, "centre_eV": -2.95, "lower_mark_eV": -4.3, "upper_mark_eV": -0.5}}, "states_at_the_fermi_level_per_eV_per_atom": 0.58, "mean_states_per_eV_per_atom_in_ranges_from_the_fermi_level": {"−1.5 to 0 eV": 1.03, "−0.3 to 0 eV": 0.57, "0 to 0.3 eV": 0.57, "0 to 1.5 eV": 0.41}, "shares_at_the_fermi_level_percent": {"Rh 4d": 42, "Bi 6p": 30, "Sr 4d": 19, "Bi 6s": 2, "the rest": 8}, "states_at_the_fermi_level_per_eV_per_atom_of_its_element": {"Sr 4d": 0.32, "Rh 4d": 0.72, "Bi 6s": 0.037, "Bi 6p": 0.52}}, "structure": {"cell": {"a": 7.748, "b": 4.807, "c": 7.975}, "sites": [["Sr", "4c", 0.0178, 0.25, 0.1911], ["Rh", "4c", 0.3112, 0.25, 0.9091], ["Bi", "4c", 0.1789, 0.25, 0.586]], "relaxed_in": "r²SCAN+rVV10", "starting_structure": "a calculated one from the Alexandria database"}, "ground_state": {"method": "r²SCAN+rVV10", "program": "our DFT code", "energy_above_hull_meV_per_atom": 72, "magnetic_order": "none"}, "notes_on_the_results": {"notes": ["Within 1.5 eV of the Fermi level the density of states, per eV and atom and averaged over about 0.1 eV, is highest (3.00) at the lower end of that range. Within 1.5 eV of the Fermi level it is lowest (0.15) at the upper end of that range.", "The remaining notes are on the crystal's structure and ground state.", "Another structure of this formula, one from Alexandria in space group P2_1/c, lies 9 meV per atom below the crystal."]}, "run_times": {"this_property": ["Our DFT code, r²SCAN+rVV10 single point with density of states, 2 runs (12 atoms, 200 k-points, 1,134-point k-mesh for the density of states): 33 to 68 s each on 16 vCPUs.", "Of these, the runs added for the analysis of the shells (methods run: r²SCAN+rVV10) used 18 vCPU-minutes.", "Of these, the runs added for the analysis of the Fermi level (methods run: r²SCAN+rVV10) used 8.8 vCPU-minutes.", "A calculation may also rest on runs that weren't added for it."]}}